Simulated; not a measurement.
{"material": "amorphous La₆₁Al₃₉ oxide", "nominal_atomic_percent": {"Al": 15.6, "La": 24.4, "O": 60.0}, "how_its_cells_were_made": "The learned potential PET-MAD-S 1.6 cooled 6 melts of about 100 atoms (starting temperature 3400 to 4200 K) at 76 to 92 K/ps, with its pressure corrected to DFT's, to 45% of their starting temperature, and then to 300 K in a few ps. VASP, in r²SCAN+rVV10 without spin, then relaxed each glass's atoms and volume at 0 K. Springs kept the hot anions from pairing. So fast a quench leaves more disorder than a real glass has, and the composition may really crystallise or unmix.", "cell": "Number 2 of 6. One cell's values scatter about the glass's.", "atoms_in_the_cell": {"Al": 15, "La": 25, "O": 60}, "structure": {"method": "A learned potential's quench, last relaxed in r²SCAN+rVV10 by our DFT code.", "cubic_cell_side_angstrom": 11.547, "positions_angstrom": {"Al": [[0.79, 10.13, 3.11], [4.82, 9.94, 10.1], [7.09, 6.04, 0.79], [4.67, 6.14, 10.26], [0.93, 6.08, 6.48], [9.77, 4.85, 0.1], [1.99, 2.35, 7.34], [2.9, 11.23, 11.11], [9.49, 1.8, 10.27], [9.93, 3.78, 3.07], [0.94, 1.7, 10.06], [1.68, 10.76, 5.9], [9.93, 5.8, 7.03], [0.2, 3.45, 5.3], [7.17, 1.57, 9.27]], "La": [[3.94, 0.86, 3.17], [9.31, 8.58, 2.03], [9.8, 8.81, 5.86], [4.01, 4.9, 1.9], [4.38, 0.27, 7.43], [7.56, 6.15, 4.29], [7.53, 2.34, 1.47], [4.36, 4.63, 6.9], [0.25, 6.37, 3.07], [10.73, 0.58, 7.31], [7.62, 4.57, 9.03], [4.35, 2.33, 11.04], [11.24, 10.54, 11.21], [9.83, 0.34, 3.63], [3.52, 8.16, 4.42], [6.45, 7.72, 7.3], [0.93, 2.21, 1.66], [7.91, 2.43, 5.79], [2.04, 7.84, 0.64], [5.64, 8.83, 1.49], [6.77, 10.75, 4.57], [2.29, 8.38, 8.37], [10.22, 7.36, 9.81], [8.01, 10.25, 9.6], [1.7, 4.92, 10.1]], "O": [[7.32, 8.59, 5.35], [6.47, 3.79, 6.83], [8.69, 2.26, 8.58], [2.92, 2.93, 2.63], [9.04, 3.38, 11.06], [10.02, 0.06, 9.45], [6.18, 2.87, 9.8], [3.49, 9.58, 11.25], [9.01, 11.24, 5.86], [11.16, 7.16, 7.19], [7.94, 0.98, 10.8], [11.09, 1.63, 11.11], [5.12, 6.52, 5.65], [10.78, 9.66, 3.82], [5.37, 1.72, 1.49], [0.08, 3.91, 3.6], [8.56, 8.46, 8.25], [4.27, 0.11, 10.04], [1.69, 11.21, 4.19], [1.93, 0.68, 6.83], [9.9, 5.02, 1.84], [2.74, 0.54, 1.04], [9.72, 5.28, 8.65], [5.12, 0.77, 5.36], [0.2, 10.14, 6.62], [1.9, 5.62, 1.27], [0.72, 8.62, 10.02], [5.46, 5.9, 8.7], [6.57, 4.57, 1.58], [1.93, 2.78, 11.01], [11.36, 7.95, 1.23], [0.66, 2.44, 8.51], [6.61, 0.3, 8.24], [3.55, 2.6, 8.1], [0.1, 11.26, 1.89], [6.26, 9.74, 11.0], [5.74, 6.77, 11.46], [1.82, 8.74, 2.86], [4.14, 7.2, 2.37], [11.15, 4.9, 6.12], [10.62, 2.11, 5.48], [9.38, 9.2, 11.13], [2.1, 5.96, 7.77], [3.01, 9.69, 6.34], [8.62, 4.04, 4.2], [9.69, 7.12, 4.02], [9.96, 2.24, 2.25], [1.81, 3.43, 5.99], [1.65, 6.68, 5.01], [7.34, 7.25, 2.07], [3.13, 6.98, 10.11], [8.45, 6.0, 11.19], [7.63, 1.37, 3.78], [11.24, 5.46, 10.91], [4.74, 9.26, 8.51], [1.55, 0.05, 10.04], [8.08, 10.4, 2.67], [4.02, 4.65, 10.99], [8.32, 6.16, 6.51], [4.86, 10.02, 3.33]]}}, "density": {"method": "The volume that VASP's r²SCAN+rVV10 gave after the learned potential's quench.", "known_error": "It was 4% from the measured density (root mean square) in 45 oxide glasses and dense films.", "g_per_cm3": 5.22}, "thermal_conductivity": {"method": "Calculated by the harmonic theory of Allen and Feldman, in r²SCAN+rVV10 without spin, by our plane-wave PAW DFT code. That relaxed the cell's atoms again at its volume, to 0.003 eV/Å, and found its force constants by perturbation theory, at 500 eV and Γ. They were interpolated to 4×4×4 wavevectors, with the long-ranged forces of the Born charges. A mode's diffusivity sums its couplings to the others by the heat flux, and we gave that sum's delta function a Gaussian's standard deviation of 0.97 meV, which is four spacings of the lower half of the modes. The modes have Bose–Einstein statistics, and the structure is frozen at every temperature. Anharmonicity, the long free paths of sound waves, any electrons' heat and a film's interfaces are left out.", "known_error": "It usually reads low, and it failed its check on films. For about 55 bulk oxide glasses at room temperature, it gave a median 0.8 of the measured value, and 0.65 to 1.1 for eight in ten. About a quarter of those were measured as diffusivities, which we multiplied by our own heat capacities. For 19 oxide and nitride films the median was 0.8 too, but that range was 0.5 to 1.6, and it predicted the changes between one laboratory's films no better than assuming none. In–Zn and In–Ga–Zn oxides read 0.45 to 0.75, and no oxide of Hf or Zr could be checked. Other temperatures are nearly unchecked, and the cold values can be much lower still, as Si₃N₄'s was at 100 K.", "cautions": ["Some of these results are doubtful; see the notes after them."], "at_300_k_w_per_m_k": 0.729, "along_x_y_and_z_at_300_k_w_per_m_k": [0.739, 0.742, 0.705], "by_temperature_w_per_m_k": {"100 K": 0.397, "150 K": 0.534, "200 K": 0.625, "250 K": 0.686, "300 K": 0.729, "400 K": 0.78, "500 K": 0.808, "600 K": 0.824}, "notes_on_the_results": {"cautions": ["In this cell, some interpolated modes away from Γ are imaginary, and are left out."]}}, "dielectric_response": {"method": "Perturbation theory in r²SCAN+rVV10 by our DFT code, on a shifted 2×2×2 mesh, with the ions' part from the harmonic modes at Γ. One soft mode can dominate that part in a cell.", "known_error": "These weren't themselves checked against measurements. In 356 oxide cells both constants were a median 2% above those of a method in VASP, whose static constant erred by about 25% against measured oxides. That one was 1.6 to 1.8 times too high for five of nine films with much La or Zr, and only 0.4 to 0.6 of the four highest measured constants, those of Nb₂O₅, SrTa₂O₆, LaLuO₃ and a bismuth borate.", "electronic_dielectric_constant": 3.71, "static_dielectric_constant": 24.1, "mean_born_charges_e": {"Al": 2.61, "La": 3.99, "O": -2.32}}, "run_times": ["r²SCAN+rVV10 relaxation, perturbation theory with a field and Allen–Feldman sums in our DFT code (100 atoms): 627 s on 16 vCPUs (AMD EPYC)."]}